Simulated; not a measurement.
{"formula": "La2CoRhN", "space_group": "P4/mmm", "property": "electric field gradients and quadrupole couplings", "method": {"name": "r²SCAN", "program": "dft", "known_error": "In our tests on 74 crystals, none a known magnet or with a U, 83 quadrupole couplings lay typically 10% from the measured ones, but small ones can be far off, and in four salts with nearly degenerate d orbitals Fe's Mössbauer splittings were mostly 1.6 to 3 times too large."}, "notes": ["The gradients are for atoms at rest. Vzz is the tensor's principal value of largest size. A coupling is the size of eQVzz/h, for the isotope's tabulated quadrupole moment Q (Stone, IAEA, INDC(NDS)-0833, 2021).", "The gradients are those of the magnetic state, whose order, uneven filling of the orbitals or slight distortion can give a site a gradient or an asymmetry that the structure's symmetry forbids. Where it makes a site's atoms differ, the largest is given. An NQR line leaves out the hyperfine field of that order, which would split it.", "The remaining notes are on the crystal's structure and ground state.", "r²SCAN can give a metal moments that are too large, or that the real one lacks, and can choose the wrong order.", "r²SCAN puts the magnetic metals Cr, Fe and Co too low in energy beside many of their compounds, so this crystal's energy above the hull may be too high."], "caution": "Some of these results are doubtful; see the notes after them.", "values": {"sites": {"La": {"Vzz_1e21_V_per_m2": -25.7, "asymmetry": 0.14, "isotope": "139La", "quadrupole_coupling_size_MHz": 128, "highest_NQR_line_MHz": 27.4}, "Co": {"Vzz_1e21_V_per_m2": -11.4, "asymmetry": 0.0, "Vzz_axis": "along c (towards a neighbouring N)", "isotope": "59Co", "quadrupole_coupling_size_MHz": 116, "highest_NQR_line_MHz": 24.8}, "Rh": {"Vzz_1e21_V_per_m2": -0.47, "asymmetry": 0.0}, "N": {"Vzz_1e21_V_per_m2": 0.81, "asymmetry": 0.0, "isotope": "14N", "quadrupole_coupling_size_MHz": 0.403, "highest_NQR_line_MHz": 0.302}}}, "structure": {"cell": {"a": 5.154, "c": 3.653}, "sites": [["La", "2e", 0, 0.5, 0.5], ["Co", "1a", 0, 0, 0], ["Rh", "1c", 0.5, 0.5, 0], ["N", "1b", 0, 0, 0.5]], "relaxed_in": "r²SCAN", "starting_structure": "a calculated one from the Alexandria database"}, "ground_state": {"method": "r²SCAN", "program": "dft", "energy_above_hull_meV_per_atom": 168, "magnetic_order": "antiferromagnetic"}, "notes_on_the_results": {"notes": ["By Löwdin's projections, Co's d orbitals hold 7.64 electrons, and dxy + dx²−y² − (dxz + dyz)/2 − dz² is +0.32, with z along the axis of Vzz. These counts move charge from anions to cations, so they compare only between sites with like neighbours, and to about 0.03 electron. A positive imbalance makes Vzz more positive, but uneven p orbitals, which aren't counted, often outweigh it.", "At La, Rh and N, a coarser mesh of k-points may change the gradient by up to a quarter, or by 0.04 × 10²¹ V/m² where it is small."]}, "run_times": {"this_property": ["r²SCAN single point with electric field gradients, 2 runs (10 atoms, spin-polarised): 18 s (980 k-points) and 38 s (1,920 k-points) on 16 vCPUs (AMD EPYC).", "r²SCAN single point (10 atoms, 448 k-points, spin-polarised): 14 s on 16 vCPUs (AMD EPYC).", "Together these used 19 vCPU-minutes."]}}